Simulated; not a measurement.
{"material": "amorphous As₁₈Ge₁₆P₇Se₅₉", "nominal_atomic_percent": {"As": 18.0, "Ge": 16.0, "P": 7.0, "Se": 59.0}, "how_its_cells_were_made": "A learned potential (a NEP) cooled 6 melts of about 100 atoms (starting temperature 1200 K) at 0.7 K/ps, under 0.3 GPa, and another, PET-MAD, annealed them. VASP, in r²SCAN+rVV10 without spin, then relaxed each glass's atoms and volume at 0 K. The melts were cooled under a load, which was chosen to bring six trial glasses near their measured densities. So fast a quench leaves more disorder than a real glass has, and the composition may really crystallise or unmix.", "cells": 6, "density": {"method": "The volume that VASP's r²SCAN+rVV10 gave after the learned potential's quench.", "known_error": "It was about 4% under the measured density in 32 chalcogenide glasses and films.", "g_per_cm3": 4.15}, "thermal_conductivity": {"method": "Calculated by the harmonic theory of Allen and Feldman, in r²SCAN+rVV10 without spin, by our plane-wave PAW DFT code. That relaxed each cell's atoms again at its volume, to 0.003 eV/Å, and found its force constants by perturbation theory, at 300 eV and Γ. They were interpolated to 4×4×4 wavevectors, with the long-ranged forces of the Born charges. A mode's diffusivity sums its couplings to the others by the heat flux, and we gave that sum's delta function a Gaussian's standard deviation of 0.4 to 0.44 meV, which is four spacings of the lower half of the modes. The modes have Bose–Einstein statistics, and the structure is frozen at every temperature. Anharmonicity, the long free paths of sound waves, any electrons' heat and a film's interfaces are left out.", "known_error": "It usually reads low, and it failed its check on changes. For about 35 chalcogenide glasses and films at room temperature, it gave a median of about 0.75 of the measured value, and 0.6 to 1.15 for eight in ten. Most bulk selenides read about 0.7, as did Ge₂Sb₂Te₅, the best-measured film, while one laboratory's films and two Te-rich glasses mostly read high. It followed the changes among bulk Ge–Ga–Se glasses, but among like tellurides it did worse than assuming none. Other temperatures are unchecked, and many such glasses soften or crystallise below 600 K.", "numerical_tests": "In tests on about ten chalcogenide cells, another k-point moved the value at 300 K by up to 4%, and the recommended 500 eV by about 1% at most. Leaving out the Born charges' forces lowered it by 2 to 6%. VASP's force constants, with our own sum, gave 7% more in one cell. Twice the atoms moved GeSe₂'s by −1 ± 3%.", "cautions": ["Some of these results are doubtful; see the notes after them."], "at_300_k_w_per_m_k": 0.146, "its_standard_error_over_the_cells": 0.004, "by_cell_at_300_k_w_per_m_k": {"1": 0.16, "2": 0.147, "3": 0.134, "4": 0.135, "5": 0.148, "6": 0.151}, "thermal_diffusivity_at_300_k_mm2_per_s": 0.111, "by_temperature_w_per_m_k": {"100 K": 0.13, "150 K": 0.139, "200 K": 0.143, "250 K": 0.145, "300 K": 0.146, "400 K": 0.147, "500 K": 0.148, "600 K": 0.148}, "notes_on_the_results": {"cautions": ["In cell 1, some interpolated modes away from Γ are imaginary, and are left out."]}}, "minimum_thermal_conductivity": {"method": "Cahill and Pohl's formula, for comparison, with the speeds of sound from Voigt's averages of VASP's r²SCAN+rVV10 elastic constants. For those a learned potential proposed how the ions follow a strain.", "known_error": "It reads high. For about 35 chalcogenides, the value at 300 K was a median 1.3 times the measured one, and 1.1 to 2.1 for eight in ten. Such cells' Young's moduli average about 14% under the measured ones, so the speeds are probably a little low.", "longitudinal_and_transverse_speeds_km_per_s": [2.24, 1.21], "at_300_k_w_per_m_k": 0.27, "at_high_temperature_w_per_m_k": 0.27}, "thermodynamics": {"method": "Our harmonic sums over the same r²SCAN+rVV10 modes of our DFT code, at constant volume.", "known_error": "They weren't checked against measurements. They leave out anharmonicity, expansion, the glass transition and the configurational entropy.", "heat_capacity_j_per_g_k": {"100 K": 0.221, "150 K": 0.269, "200 K": 0.294, "250 K": 0.308, "300 K": 0.317, "400 K": 0.325, "500 K": 0.33, "600 K": 0.332}, "vibrational_entropy_at_300_k_j_per_k_and_mole_of_atoms": 39.5, "zero_point_energy_mev_per_atom": 29.4}, "vibrations": {"method": "Our sums over the same harmonic r²SCAN+rVV10 modes and Allen–Feldman diffusivities of our DFT code, with the cells pooled. A participation ratio is 1 where all atoms share a mode's energy equally.", "known_error": "They weren't checked against measurements. In four cells of various glasses, VASP's wavenumbers agreed within about 5 cm⁻¹ (root mean square). So small a cell describes the lowest band poorly, and overstates a localised mode's participation ratio.", "columns": ["per cent of the modes", "their mean diffusivity in mm²/s", "per cent of the conductivity at 300 K", "their mean participation ratio at Γ", "per cent of the infrared intensity at Γ, by the Born charges of every cell"], "by_wavenumber_per_cm": {"0 to 50": [15.1, 0.305, 44.2, 0.43, 1.1], "50 to 100": [24.8, 0.151, 35.5, 0.42, 4.3], "100 to 150": [15.1, 0.082, 11.7, 0.34, 4.2], "150 to 200": [5.8, 0.013, 0.7, 0.11, 5.8], "200 to 250": [15.3, 0.025, 3.4, 0.13, 39.8], "250 to 300": [15.0, 0.032, 4.0, 0.15, 30.7], "300 to 350": [5.3, 0.013, 0.6, 0.07, 8.6], "350 to 400": [3.0, 0.004, 0.1, 0.03, 4.2], "400 to 450": [0.6, 0.001, 0.0, 0.02, 1.3]}}, "dielectric_response": {"method": "Perturbation theory in r²SCAN+rVV10 by our DFT code, on one shifted k-point, with the ions' part from the harmonic modes at Γ. One soft mode can dominate that part in a cell, so these are medians over every cell.", "known_error": "These weren't checked against measurements, and defect levels in a quenched cell's gap can inflate them. In 99 chalcogenide cells the electronic constant was a median 6% above that of a method in VASP, and the static one 9%.", "electronic_dielectric_constant": 7.04, "static_dielectric_constant": 9.52, "mean_born_charges_e": {"As": 1.34, "Ge": 2.45, "P": 0.74, "Se": -1.16}}, "run_times": ["r²SCAN+rVV10 relaxation, perturbation theory with a field and Allen–Feldman sums in our DFT code, 6 runs (98 to 102 atoms): 829 to 1,352 s each on 16 vCPUs (AMD EPYC)."]}